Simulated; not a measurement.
{"formula": "K2NaTlF6", "space_group": "Fm-3m", "property": "band gap", "method": {"name": "HSE06, without phonons or spin–orbit coupling, but for the values that name the coupling", "program": "dft", "known_error": "In our tests on ten ionic halides to which it gave 4 to 6 eV, HSE06 was 1.1 to 2.6 eV narrower than the measured band gap."}, "notes": ["The change that spin–orbit coupling makes to the gap is from HSE06 made self-consistent with it.", "The remaining notes are on the crystal's structure and ground state.", "A real form can lie above another if it is made at high pressure or temperature. DFT can also misrank two forms, as r²SCAN puts rutile above anatase, and hcp Co above bcc."], "structure": {"cell": {"a": 8.694}, "sites": [["K", "8c", 0.25, 0.25, 0.25], ["Na", "4a", 0, 0, 0], ["Tl", "4b", 0.5, 0.5, 0.5], ["F", "24e", 0.2525, 0, 0]], "relaxed_in": "r²SCAN", "starting_structure": "a calculated one from the Materials Project"}, "values": {"band_gap_eV": 5.7, "gap_type": "direct", "valence_top_at": "Γ", "conduction_bottom_at": "Γ", "least_direct_gap_eV": 5.7, "band_gap_with_spin_orbit_eV": 5.68, "least_direct_gap_with_spin_orbit_eV": 5.68}, "ground_state": {"method": "r²SCAN", "program": "dft", "energy_above_hull_meV_per_atom": 21, "band_gap_eV": 4.42, "band_gap_with_spin_orbit_eV": 4.4, "magnetic_order": "none"}, "notes_on_the_results": {"notes": ["The remaining notes are on the crystal's structure and ground state.", "Another structure of this formula, one from Alexandria in space group P2_1/c, lies 21 meV per atom below the crystal."]}, "run_times": {"this_property": ["HSE06 single point with band energies (10 atoms, 3×3×3 k-mesh, bands at 3 k-points): 13 s on 16 vCPUs (AMD EPYC).", "HSE06 single point (10 atoms, 3×3×3 k-mesh): 7 s on 16 vCPUs (AMD EPYC).", "HSE06+SOC single point (10 atoms, 3×3×3 k-mesh): 35 s on 16 vCPUs (AMD EPYC).", "Together these used 15 vCPU-minutes."]}}